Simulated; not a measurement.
{"formula": "K2YbMgP2", "space_group": "P-4m2", "property": "effective masses", "method": {"name": "r²SCAN+rVV10 without spin–orbit coupling or phonons, as the bare bands' conductivity masses, averaged over each edge's carriers at 300 K", "program": "The DFT code and BoltzTraP2 26.3.1"}, "notes": ["A carrier's mass is the harmonic mean over directions.", "The distance to the next band is the least at one k-point, among the states within 0.1 eV of the edge.", "Spin–orbit coupling on its heavy atoms can change the masses markedly.", "Values are capped at 50 mₑ. A heavier mass is only rough, and the interpolation's noise can make it far too light.", "Coordinates of k are in the reciprocal axes of the conventional cell.", "The remaining notes are on the crystal's structure and ground state.", "r²SCAN binds trivalent Yb too weakly, by about 0.6 eV for each Yb atom beyond its usual error, and divalent YbCl₂ by 0.4, in our tests against measurement.", "r²SCAN puts ytterbium's filled 4f states too high, so the real gap may be much wider than r²SCAN's.", "The ground state's two gaps alone don't show whether spin–orbit coupling has inverted the bands.", "With spin–orbit coupling a gap in r²SCAN+rVV10 is usually too narrow, unless the bands are inverted, so it needn't be nearer the real one than the gap without."], "caution": "Some of these results are doubtful; see the notes after them.", "values": {"electron_mass_mₑ": 0.49, "electron_masses_by_direction_mₑ": {"in the ab plane": 0.46, "along c": 0.58}, "electron_density_of_states_mass_mₑ": 0.52, "effective_density_of_conduction_states_at_300_K_per_cm3": 9.5e+18, "conduction_bottom_at": "Γ", "distance_to_the_next_conduction_band_eV": 0.0, "hole_mass_mₑ": "over 50", "hole_masses_by_direction_mₑ": {"in the ab plane": 47, "along c": "over 50"}, "hole_density_of_states_mass_mₑ": "over 50", "valence_top_at": "near k = (0.23, 0.23, 0)", "distance_to_the_next_valence_band_eV": 0.0}, "structure": {"cell": {"a": 4.645, "c": 7.548}, "sites": [["K", "2g", 0, 0.5, 0.3693], ["Yb", "1a", 0, 0, 0], ["Mg", "1b", 0.5, 0.5, 0], ["P", "2g", 0, 0.5, 0.8103]], "relaxed_in": "r²SCAN+rVV10", "starting_structure": "a calculated one from the Open Quantum Materials Database"}, "ground_state": {"method": "r²SCAN+rVV10", "program": "dft", "energy_above_hull_meV_per_atom": 26, "magnetic_order": "none"}, "notes_on_the_results": {"notes": ["Holes, whose edge lies at a point near k = (0.23, 0.23, 0): 47.2 mₑ in the ab plane and 1200 along c, with a harmonic mean of 69. Their density-of-states mass, with all bands and valleys, is 55 mₑ. At the edge's own wavevector, the next band lies 0.07 eV lower. Among the states within 0.1 eV of the edge, that vertical distance falls to zero.", "HSE06 puts the valence top at M, so the holes' masses may differ from these.", "With spin–orbit coupling the conduction bottom is at M, so the electrons' masses may differ from these.", "The gap of these bands, 0.40 eV, is well under HSE06's, 1.52, so their edges may be other states than the real ones, or have other shapes.", "r²SCAN+rVV10 puts ytterbium's filled 4f states too high, so the holes here may be theirs where a real crystal's aren't."], "on_the_method": {"known_error": "We have no test on bands as narrow as its holes', whose masses depend strongly on the functional, and whose real carriers often hop as small polarons."}}, "run_times": {"this_property": ["r²SCAN+rVV10 single point with band energies, 3 runs (6 atoms, 128 k-points): from 8 s (bands at 1 k-point) to 18 s (bands at 107 k-points) on 4 vCPUs, summing to 40 s.", "r²SCAN+rVV10 single point with band energies, 3 runs (6 atoms, 128 k-points): from 7 s (bands at 159 k-points) to 14 s (bands at 320 k-points) on 16 vCPUs (Intel Xeon), summing to 33 s.", "BoltzTraP2, band interpolation and Boltzmann transport (6 atoms, 9 bands, 276 irreducible k-points): 4 s on 4 vCPUs (AMD EPYC).", "Together these used 12 vCPU-minutes."]}}